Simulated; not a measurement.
{"formula": "AgGaS2", "space_group": "Pna2_1", "property": "surface energy and band edges", "of": {"face": "(1 1 0)", "termination": "AgS, with Ag at 0.88 Å beneath it as cut"}, "method": {"name": "r²SCAN on a slab, with HSE06 for the band edges that are marked so", "program": "dft", "known_error": "In our tests on ten faces, ionisation energies were on average 0.4 eV off in HSE06 and 0.8 in r²SCAN, and up to 1.1 and 1.7 too low (MgO), and seven faces' affinities 0.3 and 0.4 eV off on average, and up to 0.9 and 1.2; the surface energy is untested."}, "notes": ["The band edges are the crystal's own, and leave out the face's states in the gap.", "The cut breaks 8.9 Ag–S (2.57 Å) and 3.0 Ga–S (2.29 Å) bonds per nm², for the two new faces together.", "The slab is bare and stoichiometric. A learned potential (PET-OMat) chose its cut and starting positions, from which r²SCAN relaxed it, with its middle held. A reconstruction may have been missed.", "The remaining notes are on the crystal's structure and ground state.", "r²SCAN puts Cu's and Ag's filled d levels too high, so such a compound's gap is typically 0.6 to 1.1 eV too narrow, and can close."], "caution": "Some of these results are doubtful; see the notes after them.", "structure": {"cell": {"a": 6.631, "b": 8.043, "c": 6.478}, "sites": [["Ag", "4a", 0.0856, 0.1263, 0], ["Ga", "4a", 0.0689, 0.6261, 0.008], ["S", "4a", 0.0589, 0.6083, 0.6545], ["S", "4a", 0.1001, 0.1404, 0.6097]], "relaxed_in": "r²SCAN", "starting_structure": "a guess, made by putting other elements into another crystal's structure, and relaxing or resizing it with learned potentials", "slab": {"atoms": 48, "thickness_A": 15.3, "surface_cell": {"a": 6.48, "b": 10.42, "gamma": 90.0}}}, "values": {"surface_energy_J_per_m2": 0.55, "ionisation_energy_eV": 6.46, "electron_affinity_eV": 4.75, "ionisation_energy_hse06_eV": 6.93, "electron_affinity_hse06_eV": 4.54, "gap_at_face_eV": 1.3, "filled_surface_states_above_valence_top_eV": 0.41, "tensile_surface_stress_averaged_over_directions_N_per_m": -0.4, "outer_atoms_move_out_from_slab_middle_A": {"S": 0.19, "Ag": -0.5}}, "ground_state": {"method": "r²SCAN", "program": "dft", "energy_above_hull_meV_per_atom": 0, "magnetic_order": "none"}, "notes_on_the_results": {"notes": ["Another cut of this face, which the learned potential puts about as low or lower, wasn't calculated to the end or failed a check."]}, "run_times": {"this_property": ["The learned potential PET-OMat, first guess at the structure, which DFT may not use (16 atoms): 10 s on 4 vCPUs (AMD EPYC).", "The learned potential PET-OMat, screening and relaxations of candidate slabs, 3 runs (at most 128 atoms): from 79 s (1 face) to 10 min (14 faces) on 16 vCPUs, summing to 13 min.", "r²SCAN relaxation in a fixed cell, 8 runs (cell with vacuum): from 17 s (32 atoms, 6 k-points, 5 steps) to 39 s (48 atoms, 6 k-points, 7 steps) on 16 vCPUs (AMD EPYC), summing to 3.6 min.", "r²SCAN single point, 13 runs: from 11 s (32 atoms, 12 k-points, cell with vacuum) to 12 min (96 atoms, 27 k-points, cell with vacuum) on 16 vCPUs, summing to 21 min.", "r²SCAN single point, 9 runs: from 18 s (16 atoms, 48 k-points) to 54 s (32 atoms, 8 k-points, cell with vacuum) on 4 vCPUs (AMD EPYC), summing to 4.1 min.", "r²SCAN single point with band energies, 4 runs (48 atoms, cell with vacuum): from 47 s (8 k-points, bands at 14 k-points) to 68 s (12 k-points, bands at 20 k-points) on 16 vCPUs (AMD EPYC), summing to 3.8 min.", "r²SCAN single point with band energies, 2 runs (16 atoms, bands at 1 k-point): 11 s (24 k-points) and 15 s (36 k-points) on 4 vCPUs (AMD EPYC).", "HSE06 single point with band energies (16 atoms, 36 k-points, bands at 1 k-point): 19 s on 16 vCPUs (AMD EPYC).", "HSE06 single point, 4 runs (32 atoms, 4 k-points, cell with vacuum): 30 to 47 s each on 16 vCPUs (AMD EPYC), summing to 2.5 min.", "Together these used 12 vCPU-hours.", "These runs were for 6 cuts of its faces together."]}}